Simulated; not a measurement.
{"formula": "Sr3Zn2Ga4", "space_group": "P-6m2", "property": "orbital make-up of the electronic states", "method": {"name": "r²SCAN, with Löwdin's projections of the states", "program": "our DFT code", "known_error": "In our tests on 61 crystals, our DFT code and VASP agreed within 0.05 eV on a centre and 1 point on a share nine times in ten, but another choice of orbitals often changes a share by 10 to 60% of itself, and typically moves a centre by 0.1 eV, or by 0.3 for an early metal's d and 0.7 for a metal's p."}, "notes": ["Our DFT code projects the states on free atoms' orbitals, made orthogonal by Löwdin's method, and our own script averages over energy, so counts and shares are approximate.", "A shell's centre is the mean energy of the middle 80% of its filled states, over all its element's atoms, and its marks are the means around their 10% and 90% points. Its count includes its share of the bonds, so a formally empty shell has one too.", "In our tests against measurement (in arXiv:1505.05245 and arXiv:2007.11150), r²SCAN put the d states of Zn and Cd 1.6 to 3.2 eV too high.", "Energies are from the Fermi level, and states are counted down to −17 eV. A shell may have gaps between its marks, so its centre is a mean and needn't be a level. Weight in a distant band can pull a mark far out, and the centre too.", "Densities of states are of both spins, and are converged to about 5%, except beside narrow peaks and in dips. Those at the Fermi level are averaged over about 0.1 eV, so beside a steep edge they take in its tail.", "The rest of the states lies in shells that aren't named, such as most elements' outer s, or in no orbital, as between the atoms. Most metals' empty p shells aren't projected on, so their neighbours' counts and shares take in part of that weight.", "The empty d shell of Sr is projected on for the shares, and not for the counts.", "The d shell of Sr is wide enough to take in part of the neighbours' states, so its weight at the Fermi level can be too high."], "structure": {"cell": {"a": 4.336, "c": 28.359}, "sites": [["Sr", "2g", 0, 0, 0.0837], ["Sr", "2g", 0, 0, 0.2513], ["Sr", "2g", 0, 0, 0.4154], ["Zn", "1c", "1/3", "2/3", 0], ["Zn", "1e", "2/3", "1/3", 0], ["Zn", "2h", "1/3", "2/3", 0.3334], ["Ga", "1d", "1/3", "2/3", 0.5], ["Ga", "1f", "2/3", "1/3", 0.5], ["Ga", "2h", "1/3", "2/3", 0.1662], ["Ga", "2i", "2/3", "1/3", 0.1675], ["Ga", "2i", "2/3", "1/3", 0.3331]], "relaxed_in": "r²SCAN", "starting_structure": "a calculated one from the Alexandria database"}, "values": {"filled_shells": {"Zn 3d": {"electrons_per_atom": 10.0, "centre_eV": -7.3, "lower_mark_eV": -7.7, "upper_mark_eV": -7.0}, "Ga 4s": {"electrons_per_atom": 1.3, "centre_eV": -6.27, "lower_mark_eV": -8.4, "upper_mark_eV": -2.6}, "Ga 4p": {"electrons_per_atom": 2.8, "centre_eV": -1.9, "lower_mark_eV": -6.0, "upper_mark_eV": -0.3}}, "states_at_the_fermi_level_per_eV_per_atom": 0.54, "mean_states_per_eV_per_atom_in_ranges_from_the_fermi_level": {"−1.5 to 0 eV": 0.58, "−0.3 to 0 eV": 0.71, "0 to 0.3 eV": 0.5, "0 to 1.5 eV": 0.42}, "shares_at_the_fermi_level_percent": {"Ga 4p": 46, "Sr 4d": 37, "Ga 4s": 1, "the rest": 15}, "states_at_the_fermi_level_per_eV_per_atom_of_its_element": {"Sr 4d": 0.6, "Zn 3d": 0.012, "Ga 4s": 0.012, "Ga 4p": 0.55}}, "ground_state": {"method": "r²SCAN", "program": "our DFT code", "energy_above_hull_meV_per_atom": 17, "magnetic_order": "none"}, "notes_on_the_results": {"notes": ["Within 1.5 eV of the Fermi level the density of states, per eV and atom and averaged over about 0.1 eV, is highest (0.75) at −0.20 eV. It stays above half of that from −1.83 to +0.53 eV, which reaches beyond those 1.5 eV. Within 1.5 eV of the Fermi level it is lowest (0.31) at +0.70 eV."]}, "run_times": {"this_property": ["Our DFT code, r²SCAN single point with density of states, 2 runs (18 atoms, 300 k-points, 972-point k-mesh for the density of states): 82 s to 2.4 min each on 16 vCPUs.", "Of these, the runs added for the analysis of the shells (methods run: r²SCAN) used 38 vCPU-minutes.", "Of these, the runs added for the analysis of the Fermi level (methods run: r²SCAN) used 22 vCPU-minutes.", "A calculation may also rest on runs that weren't added for it."]}}